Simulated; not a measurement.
{"formula": "SrBeTh2N4", "space_group": "Cmcm", "property": "band gap", "method": {"name": "HSE06, without phonons or spin–orbit coupling, but for the values that name the coupling", "program": "dft", "known_error": "In our tests on 150 semiconductors to which it gave 1 to 4 eV, HSE06 missed the measured gap by 0.3 eV on average, and was up to about 1 eV too narrow in ionic ones."}, "notes": ["The change that spin–orbit coupling makes to the gap is from HSE06 made self-consistent with it.", "In our tests on 16 gaps under 4 eV, HSE06 with the coupling was 0.2 eV narrower than measured on average, and it can be 1 eV narrower in an ionic crystal.", "Coordinates of k are in the reciprocal axes of the conventional cell."], "values": {"band_gap_eV": 1.97, "gap_type": "indirect", "valence_top_at": "zone-boundary point k = (0.5, 0.5, 0)", "conduction_bottom_at": "zone-boundary point k = (0, 1, 0)", "least_direct_gap_eV": 2.42, "least_direct_gap_at": "zone-boundary point k = (0, 1, 0)", "band_gap_with_spin_orbit_eV": 1.63, "least_direct_gap_with_spin_orbit_eV": 2.18}, "structure": {"cell": {"a": 3.695, "b": 12.081, "c": 11.551}, "sites": [["Sr", "4c", 0, 0.0894, 0.25], ["Be", "4c", 0, 0.8015, 0.25], ["Th", "8f", 0, 0.3683, 0.0596], ["N", "4a", 0, 0, 0], ["N", "4c", 0, 0.424, 0.25], ["N", "8f", 0, 0.2542, 0.6214]], "relaxed_in": "r²SCAN", "starting_structure": "a calculated one from the Alexandria database"}, "ground_state": {"method": "r²SCAN", "program": "dft", "energy_above_hull_meV_per_atom": 56, "band_gap_eV": 1.34, "band_gap_with_spin_orbit_eV": 1.04, "magnetic_order": "none"}, "run_times": {"this_property": ["HSE06 single point (16 atoms, 96 k-points): 47 s on 16 vCPUs (Intel Xeon).", "HSE06 single point with band energies (16 atoms, 12 k-points, bands at 1 k-point): 13 s on 16 vCPUs (Intel Xeon).", "HSE06+SOC single point with band energies (16 atoms, 12 k-points, bands at 1 k-point): 95 s on 16 vCPUs (Intel Xeon).", "Together these used 41 vCPU-minutes."]}}